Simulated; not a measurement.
{"formula": "YPO4", "space_group": "I4_1/amd", "property": "the electronic and static permittivities, Born charges and optical vibrations at Γ", "method": {"name": "the dielectric response, starting from the crystal as relaxed in r²SCAN+D3", "program": "our DFT code", "run_in": "r²SCAN+D3", "as_run": ["Our DFT code calculated the response to a field and the vibrations at Γ by perturbation theory in r²SCAN+D3, for the relaxed crystal."], "by_quantity": ["birefringence: r²SCAN+D3, of the electrons alone, at long wavelengths; in size", "refractive index: r²SCAN+D3, of the electrons alone, at long wavelengths"], "in_general": "Perturbation theory gives the electronic permittivity and, except in most magnets, the Born charges. Where it can't take the ground state's functional, another stands in. Harmonic vibrations give the ions' part. Against measurements, r²SCAN's electronic permittivity was typically 5% off (HSE06's 2%), at worst 31% high or 66% low, and the top frequency 3%. Across 120 crystals, r²SCAN's static permittivity was typically 4% off below 20, and 21% above. Our DFT code gives the electrons' response and force constants. A repeat uses VASP. Our own scripts take slopes where runs give only forces or Berry phases, impose symmetry and sum rules, find the modes, and apply Gonze and Lee's formulas."}, "notes": ["Our DFT code calculated the response to a field and the vibrations at Γ by perturbation theory in r²SCAN+D3, for the relaxed crystal."], "values": {"electronic_permittivity": 3.12, "static_permittivity": 8.5, "refractive_index": 1.767, "birefringence": 0.099, "lowest_optical_vibration_at_Γ_in_cm⁻¹": 111, "highest_vibration_at_Γ_without_the_longitudinal_shift_in_cm⁻¹": 1064, "highest_vibration_at_Γ_with_the_longitudinal_shift_in_cm⁻¹": 1191}, "structure": {"origin_choice": 2, "cell": {"a": 6.879, "c": 6.017}, "sites": [["Y", "4a", 0, 0.75, 0.125], ["P", "4b", 0, 0.25, 0.375], ["O", "16h", 0, 0.0749, 0.2157]], "relaxed_in": "r²SCAN+D3", "starting_structure": "a measured one from the Crystallography Open Database"}, "notes_on_the_results": {"notes": ["Electronic permittivity ε∞, with the ions held: 3.01 in the plane of a and b and 3.36 along c, with a mean of 3.12. Well below the gap and above the vibrations, the mean gives a refractive index of 1.767, and the birefringence is 0.099, with the higher index for a field along c.", "Born charges in e, as means over directions: Y +3.92, P +3.74 (principal values +3.41, +3.41 and +4.40), O −1.91 (principal values −2.91, −1.79 and −1.05).", "Static permittivity, with the ions free and the cell held: 8.09 in the plane of a and b and 9.22 along c, with a mean of 8.47. Of the 5.35 that the ions add to the mean, 2.46 comes from the vibration at 225 cm⁻¹ (kinetic energy 47% Y, 43% O and 11% P), 1.60 from that at 303 cm⁻¹ (49% Y and 45% O) and 0.52 from that at 994 cm⁻¹ (59% O and 41% P). The polar vibrations' mean frequency, weighted by what each adds and taken over inverse squares, is 277 cm⁻¹.", "Optical vibrations at Γ, without the longitudinal shift, run from 111 to 1064 cm⁻¹, and number 33. The lowest one's kinetic energy is 100% O, and the highest one's 55% O and 45% P. With the field that a long polar wave brings, the highest frequency in any direction is 1191 cm⁻¹."]}, "run_times": {"this_calculation": ["Our DFT code, r²SCAN+D3 DFPT Γ-point phonons, permittivity and Born charges with their ground state (12 atoms, 4×4×4 k-mesh, 4×4×4 k-mesh for the density and further k-points of its own for the field's response): 12 s on 16 vCPUs (AMD EPYC)."]}}